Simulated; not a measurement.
{"step": "MoO2Br2* → MoOBr2* + O*", "covered_by": "Zn*, 16 in the cell, or 14.3 a nm²", "face": "Mo(110)", "about": "Part of a network of reactions for the thermal atomic layer deposition of Mo on itself. The slab was cut from the crystal at rev-vdW-DF2's lattice (a = 3.149 Å), and is 6.7 Å thick, with its lowest 50% of atoms held. In rev-vdW-DF2's tests of this slab with Cl, CO and an adatom, a finer k-mesh than the energies' moved an energy of adsorption by up to 0.03 eV (1.5%), a wider cell (where the site was the same) by 0.02 eV (0.8%), and more held layers by 0.02 eV (0.9%), where the percentages are of those energies' mean size. ", "method": "Plane-wave PAW DFT in our DFT code. rev-vdW-DF2 made the structures and vibrations, from starts that learned potentials proposed, and r²SCAN+rVV10, optB88-vdW and RPBE are single points on those structures. optB88-vdW is close kin to rev-vdW-DF2, so their agreement shows little. RPBE has no dispersion, so it binds large fragments too weakly, to the slab and to each other. A star marks what is adsorbed. Energies are electronic, with no zero-point energy unless they say so. PET-MAD ran with D3 dispersion. The slab is Mo64, with its lowest 32 atoms held, in a cell of 1.12 nm² by 27.5 Å, with a dipole correction. Its k-mesh is 2×2 shifted for structures and 3×3 for energies, which are extrapolated from a Gaussian smearing of 0.2 eV. Each energy had a search for lower electronic states. rev-vdW-DF2's also tested for a magnet, and the other methods have spin only where it found one. In a bond or a structure the slab's atoms are marked (s) and the layer's (l), and z is from the slab's highest atom under the layer alone. Atoms count as bonded within 1.22 times the sum of their covalent radii plus 0.1 Å, and hollows of different stacking aren't told apart. Wavenumbers are with the slab held still, so by the reduced mass the stretch of a bond to one of its atoms is too low, by up to about half where that atom is much the lighter. The layer is held still too, so the stretch of a heavy atom's bond to one of its light atoms can be several times too low. The layer serves as the surface. Its atoms stay near their places in the lowest arrangement found in which all touch the slab, and none of the slab's moves by over about 1.8 Å. Each energy is taken against that layer alone. Whatever the equation names is added to the whole layer. Whether such a layer would form, or last at a process's temperature, isn't tested here. Each reactant and product is at its lowest found, in a cell of its own with the whole layer. But MoO2Br2* was sought by landing the free molecule, so a lower form may lie behind a barrier. A path may pass through such a form, and the values still count from the given one.", "the_layer_alone_in_rev-vdW-DF2": {"copies_by_their_bonds": {"Zn to 4 Mo": 16}, "contacts_of_bonding_length_between_copies": {"Zn–Zn": 32}}, "search": "The learned potential PET-MAD began 36 scans and 80 guesses with the bonds half made, and refined the lowest. DFT tried 3 of its lowest paths, and a lower one may exist. Moves between sites are taken to be faster than the step.", "known_errors": ["Against 15 barriers of small molecules on Ru, Rh, Ir and NiAl, derived from measurements (three are those of functionals that match molecular beams, one of them RPBE), the mean absolute error was 0.41 eV (46% of the mean size) in rev-vdW-DF2, 0.50 (55%) in r²SCAN+rVV10, 0.35 (39%) in optB88-vdW and 0.16 (18%) in RPBE. On average rev-vdW-DF2 put the 7 from the gas 0.56 eV (77%) too low, the 5 splittings on the surface 0.29 eV (31%) too low and the 3 recombinations 0.28 eV (22%) too high. In rev-vdW-DF2, 29 differences between them of over 0.2 eV (0.87 on average) were 58% off, and 86% had the right sign. So rev-vdW-DF2 missed our pass mark (0.2 eV and 25%, with differences under 50% off and 85% right in sign). RPBE met it. Trends between faces are barely tested. No measured case had a halogen, a precursor or a large ligand, or was on Mo or a silicide.", "In all 26 whole reactions that were checked against tabulated enthalpies (of metal halides, carbonyls and RuO₄), all four methods put the way from the gaseous precursor to the film too far uphill, by a mean 1.6 to 1.9 eV a molecule (47% to 57% of the mean size). Their spread doesn't show this error, and how it's shared among the steps is unknown.", "That check is of clean faces. Among spectators only two values were checked, water's binding among O on Ru and CO's barrier to burning among O on Rh (with 0.44 of a layer, against the measured 0.5), and the mean absolute error was 0.18 eV (20% of the mean size) in rev-vdW-DF2, 0.33 (37%) in r²SCAN+rVV10, 0.18 (21%) in optB88-vdW and 0.27 (30%) in RPBE. These are too few for a pass.", "A lower arrangement may exist. A fragment that is no step's reactant has seldom had such a start.", "Of 161 random states and tops on covered faces, a search twice as long from another seed found one lower by over 0.1 eV for 29 (18%), by 1.12 eV at most, and only a higher one for 25. It found one for 1 of the 2 that had none.", "In 14 random cases with no spin in the narrower cells, VASP's r²SCAN+rVV10 gave the saddles' heights over their two ends within 0.008 eV of this program's on average (1.0% of their mean size), and 0.04 eV at worst."], "outcome": "The top is a saddle that was converged on DFT's forces, with a negative curvature along its mode. DFT relaxations from its two sides gave the structures before and after it. Those could stop at 0.05 eV/Å, so either may be a shelf and no true minimum. It's the highest point of a path of several stages, not all of which DFT followed.", "top_above_the_reactants_eV": {"covered": {"rev-vdW-DF2": 1.18, "r²SCAN+rVV10": 1.2, "optB88-vdW": 1.16, "RPBE": 1.25, "range": "0.09 eV, 8% of their mean size (0.04 eV without RPBE)"}, "clean": {"rev-vdW-DF2": 0.36, "r²SCAN+rVV10": 0.34, "optB88-vdW": 0.34, "RPBE": 0.33}}, "top_above_the_free_molecule_eV": {"covered": {"rev-vdW-DF2": -0.14, "r²SCAN+rVV10": -0.62, "optB88-vdW": -0.29, "RPBE": 1.33, "range": "1.95 eV, 328% of their mean size (0.48 eV without RPBE)", "signs": "differ, but only by RPBE's"}, "clean": {"rev-vdW-DF2": -5.08, "r²SCAN+rVV10": -5.71, "optB88-vdW": -5.03, "RPBE": -2.97}}, "rise_of_the_top_from_the_clean_face_eV": {"rev-vdW-DF2": 4.94, "r²SCAN+rVV10": 5.09, "optB88-vdW": 4.74, "RPBE": 4.3, "range": "0.79 eV, 17% of their mean size (0.35 eV without RPBE)", "signs": "agree"}, "rates": {"about": "By transition-state theory, at kT/h over the highest in free energy of the top and the two sides, with no tunnelling, diffusion or count of equivalent paths. Where two fragments meet, a constant is per site, and is to be multiplied by both coverages. The adsorbate's atoms vibrate harmonically on a rigid slab, with imaginary modes and those under 50 cm⁻¹ raised to that, which understates the entropy of what is loosely bound. They leave out the layer's own vibrations and the entropy of its arrangements. The products apart have no energy here, so no rise to them is counted.", "°C": [200, 300, 400], "forward": {"rev-vdW-DF2_zero_point_change_to_the_top_eV": -0.02, "rev-vdW-DF2_prefactor_over_the_top_at_300_°C_per_s": "2.4e+12", "log10_rate_constant_per_s": {"rev-vdW-DF2": [0.0, 2.1, 3.7], "r²SCAN+rVV10": [-0.2, 2.0, 3.5], "optB88-vdW": [0.2, 2.4, 3.9], "RPBE": [-0.8, 1.5, 3.2], "range": [1.0, 0.9, 0.7], "range_without_RPBE": [0.4, 0.4, 0.4]}}, "from_the_gas": {"about": "Of an ideal gas that is trapped at every collision, and then either leaves or takes this step, on 15 sites a nm².", "collisions_per_site_and_s_at_10_Pa": [4800.0, 4300.0, 4000.0], "log10_chance_per_collision": {"rev-vdW-DF2": [-3.8, -3.8, -3.9], "r²SCAN+rVV10": [0.0, -0.2, -0.5], "optB88-vdW": [-2.2, -2.5, -2.8], "RPBE": [-19.4, -16.7, -14.9], "range": [19.4, 16.5, 14.4], "range_without_RPBE": [3.8, 3.6, 3.4]}}}, "in_rev-vdW-DF2": {"apart": {"MoO2Br2*": "Mo to 1 Zn; Br to 1 Zn (×2); O to 1 Zn"}, "along_the_path": {"before": {"eV_against_the_top_on_the_structures_mesh": -0.93, "parting_Mo1–O4_Å": 1.89, "bonded": "Mo to 3 Zn; Br to 1 Zn (×2); O to 2 Zn"}, "top": {"eV_against_the_top_on_the_structures_mesh": 0.0, "parting_Mo1–O4_Å": 3.09, "bonded": "Mo to 3 Zn; Br to 1 Zn (×2); O to 3 Zn"}, "after": {"eV_against_the_top_on_the_structures_mesh": -0.19, "parting_Mo1–O4_Å": 3.88, "bonded": "Mo to 3 Zn; Br to 1 Zn; O to 3 Zn"}}, "at_the_top": {"bonds_to_the_slab_Å": {"Mo1–Zn(l)": [2.66, 2.72, 3.01], "Br2–Zn(l)": [2.8], "Br3–Zn(l)": [2.64], "O4–Zn(l)": [1.97, 1.98, 2.0]}, "own_bonds_Å": {"Mo1–Br2": 2.53, "Mo1–Br3": 2.55, "Mo1–O5": 1.67}, "bader_charge_e": -1.48, "bader_charges_e": {"Mo1": 1.32, "Br2": -0.48, "Br3": -0.48, "O4": -1.09, "O5": -0.75}, "work_function_eV": {"the_layer_alone": 4.59, "with_it": 5.0}, "wavenumbers_cm-1": "21i 27 46 53 77 88 116 139 157 202 237 315 347 380 980", "structure_Å": "Mo1 0.00 0.00 4.42; Br2 -1.49 2.00 4.83; Br3 -1.92 -1.65 4.71; O4 0.83 -2.73 3.24; O5 1.43 0.08 5.28; Zn(l) -1.66 -1.07 2.15; Zn(l) 1.21 -1.05 2.22; Zn(l) 0.45 1.48 2.25; Zn(l) -2.40 1.54 2.23; Zn(l) 2.27 -3.70 2.28; Zn(l) -0.58 -3.68 2.25"}}, "doubts": ["Some of these results are doubtful; see the notes after them."], "notes_on_the_results": {"doubts": ["On PET-MAD 97 of 112 starts of MoO2Br2* on the clean face broke up, so it may split as it lands. Its state is only the lowest that stayed whole."]}, "run_times": ["a search for a fragment's layers with the learned potential PET-MAD (89 atoms): 1,170 s on 16 vCPUs (AMD EPYC).", "anneals by molecular dynamics, and relaxations with a learned potential, and not DFT (80 atoms): 114 s on one shared H100.", "relaxations with a learned potential, and not DFT (80 atoms): 1 s on one shared H100.", "rev-vdW-DF2 relaxation of a slab in our DFT code (80 atoms): 41 s on 16 vCPUs (AMD EPYC).", "rev-vdW-DF2 single point on a slab in our DFT code, with a search for lower electronic states, 4 runs (80 to 85 atoms): 30 to 1,048 s each on 16 vCPUs (AMD EPYC).", "a search for a fragment's poses with the learned potential PET-MAD (85 atoms): 899 s on 16 vCPUs (Intel Xeon).", "a search for a step's saddles with the learned potential PET-MAD (85 atoms): 3,079 s on 16 vCPUs (AMD EPYC).", "rev-vdW-DF2 search for a saddle and its ends in our DFT code, with the learned potential PET-MAD choosing the steps (85 atoms): 3,782 s on 16 vCPUs (AMD EPYC).", "r²SCAN+rVV10 single point on a slab in our DFT code, with a search for lower electronic states, 2 runs (80 to 85 atoms): 274 to 389 s each on 16 vCPUs (Intel Xeon).", "optB88-vdW single point on a slab in our DFT code, with a search for lower electronic states, 2 runs (80 to 85 atoms): 66 to 135 s each on 16 vCPUs (AMD EPYC, Intel Xeon).", "RPBE single point on a slab in our DFT code, with a search for lower electronic states, 2 runs (80 to 85 atoms): 69 to 133 s each on 16 vCPUs (AMD EPYC, Intel Xeon).", "rev-vdW-DF2 force constants of an adsorbate by finite differences in our DFT code (85 atoms): 2,186 s on 16 vCPUs (Intel Xeon)."]}